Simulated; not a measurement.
{"material": "amorphous Al₀.₈Si₀.₂O₁.₆ on Si", "family": "amorphous insulators on silicon, germanium and other cubic channels", "design": {"channel": "Si", "host": "Al", "guest": "Si", "share": 0.2, "nitrogen": 0}, "what": "one periodic stack of amorphous Al₀.₈Si₀.₂O₁.₆ and Si(001), with two interfaces", "formula": "Al40O96Si98", "method": "A stack is periodic, with two abrupt interfaces on Si(001), and has no native oxide, interlayer, hydrogen or fixed charge. The insulator has just enough extra anions to take the electrons of the faces' cut bonds. The insulator was melted and quenched between the faces by the learned potential PET-MAD, with every mass set to 25 u, under restraints that keep the channel whole, its back bonds free of anions, the anions apart and the film unpolarised. Then r²SCAN relaxed it for up to about eight steps at one k-point, with the channel's inner planes held, and lined up the two sides by the potentials at their atoms. The insulator's edges are medians over 6 cells of the glass alone, which PET-MAD quenched and r²SCAN relaxed. They are from PBE0 with 1/ε∞ of exact exchange, in one snapshot of PET-MAD's zero-point and 300 K vibrations. The channel's edges are HSE06's at r²SCAN's lattice, with the valence edge raised as spin–orbit coupling raises r²SCAN's. The code is our DFT code, but for the channel's lattice and spin–orbit shift and the glass's ε∞, which are VASP's.", "check_against_measurements": {"summary": "This method failed its check, against internal photoemission from one group on 12 channels and photoemission from seven groups on silicon. Between channels, a change in the insulator's conduction edge over the channel's valence edge was 0.68 eV off (root mean square), where 0.5 was allowed and predicting no change gives 0.70. A change of insulator was 0.69 eV off for electrons, against 0.64, and 0.87 for holes, against 0.92. Without silica, both were about twice as far off as predicting no change. Against internal photoemission, the conduction edges of insulators other than silica lay 0.5 eV too low on silicon, on average, and 0.5 eV too high on germanium. Barriers for holes were 0.7 eV too high on average, and Al₂O₃'s and HfO₂'s on silicon 0.9 to 2.3 eV too high. Nine of the alloy channels weren't compared, SiGe among them. The channel's gap, which the barrier for electrons subtracts, is unchecked, as are the density, the permittivity and the bonds.", "properties": {}}, "caveats": ["The potential feels no long-range field, and it sets where the ions near the interface end up, and so the interface's dipole. Melting eight pairs again in r²SCAN moved their mean barriers by up to 0.7 eV, and the standard errors leave that out.", "A stack has a gap if r²SCAN gives it over 0.3 eV at its one k-point. The others are averaged in, and the mean is unsound if they are the majority.", "By our own rule, a cell is partly crystallised if its cations' strongest Bragg peak is over half a perfect crystal's. Glassy ones have 0.15 to 0.4 of it, and some lie between.", "The hybrid's gaps of these glasses can miss those of real films by about 2 eV either way. Silica's is 9.9 eV against a measured 8.9 (Afanas'ev and Stesmans, 2000)."], "why_null": "On silicon, melts by this potential put the conduction edges of Al₂O₃, AlN and ZrO₂ 0.9 to 1.7 eV below those from internal photoemission, so such melts' barriers are left null where the cations are mostly Al or mostly Zr.", "against_photoemission": "This very pair wasn't compared. In the check's Al₂O₃ on Si, the insulator's conduction edge over the channel's valence edge is 1.37 eV below the median of 4 series of measurements (whose values span 0.6 eV), and the barrier for holes is 1.87 eV above the median of 6 series of measurements (whose values span 1.0 eV). This design may miss by another amount.", "this_stack": {"electron_barrier_ev": null, "hole_barrier_ev": null, "r2scan_gap_at_one_k_point_ev": 1.053}, "mean_of_all_stacks": {"electron_barrier_ev": null, "hole_barrier_ev": null, "percent_with_a_gap": 90.0}, "partly_crystallised": false, "strongest_bragg_peak_of_the_cations": 0.205, "mean_atom_of_the_channel_faces": {"bonds_to_insulator_anions": 2.0, "bonds_to_insulator_cations": 0.0, "bonds_along_the_face": 0.0, "share_with_under_four_bonds": 0.0}, "largest_force_left_ev_angstrom": 0.087, "quench_ps": 14.1, "structure_from_learned_potential": {"lattice_angstrom": [[10.88, 0.0, 0.0], [0.0, 10.88, 0.0], [0.0, 0.0, 31.511]], "sites_fractional": [["Si", 0.9726, 0.9963, 0.4374], ["Si", 0.2807, 0.2672, 0.4343], ["Si", 0.9929, 0.4792, 0.4272], ["Si", 0.2846, 0.7816, 0.431], ["Si", 0.4943, 0.985, 0.4325], ["Si", 0.7777, 0.2852, 0.4305], ["Si", 0.4635, 0.4984, 0.4354], ["Si", 0.7881, 0.7655, 0.4331], ["Si", 0.1338, 0.3654, 0.3882], ["Si", 0.3874, 0.1291, 0.3896], ["Si", 0.126, 0.8883, 0.3944], ["Si", 0.3707, 0.63, 0.386], ["Si", 0.623, 0.392, 0.3932], ["Si", 0.874, 0.1311, 0.3889], ["Si", 0.6335, 0.8694, 0.3913], ["Si", 0.8868, 0.6279, 0.3867], ["Si", 0.0031, 0.2481, 0.345], ["Si", 0.2526, 0.006, 0.3475], ["Si", 0.0099, 0.7581, 0.3463], ["Si", 0.2476, 0.5, 0.3448], ["Si", 0.508, 0.2575, 0.3468], ["Si", 0.7499, 0.0007, 0.3465], ["Si", 0.5052, 0.7514, 0.3457], ["Si", 0.7505, 0.506, 0.3462], ["Si", 0.125, 0.125, 0.3021], ["Si", 0.375, 0.375, 0.3021], ["Si", 0.125, 0.625, 0.3021], ["Si", 0.375, 0.875, 0.3021], ["Si", 0.625, 0.125, 0.3021], ["Si", 0.875, 0.375, 0.3021], ["Si", 0.625, 0.625, 0.3021], ["Si", 0.875, 0.875, 0.3021], ["Si", 0.0, 0.0, 0.259], ["Si", 0.25, 0.25, 0.259], ["Si", 0.0, 0.5, 0.259], ["Si", 0.25, 0.75, 0.259], ["Si", 0.5, 0.0, 0.259], ["Si", 0.75, 0.25, 0.259], ["Si", 0.5, 0.5, 0.259], ["Si", 0.75, 0.75, 0.259], ["Si", 0.125, 0.375, 0.2158], ["Si", 0.375, 0.125, 0.2158], ["Si", 0.125, 0.875, 0.2158], ["Si", 0.375, 0.625, 0.2158], ["Si", 0.625, 0.375, 0.2158], ["Si", 0.875, 0.125, 0.2158], ["Si", 0.625, 0.875, 0.2158], ["Si", 0.875, 0.625, 0.2158], ["Si", 0.0, 0.25, 0.1726], ["Si", 0.25, 0.0, 0.1726], ["Si", 0.0, 0.75, 0.1726], ["Si", 0.25, 0.5, 0.1726], ["Si", 0.5, 0.25, 0.1726], ["Si", 0.75, 0.0, 0.1726], ["Si", 0.5, 0.75, 0.1726], ["Si", 0.75, 0.5, 0.1726], ["Si", 0.125, 0.125, 0.1295], ["Si", 0.375, 0.375, 0.1295], ["Si", 0.125, 0.625, 0.1295], ["Si", 0.375, 0.875, 0.1295], ["Si", 0.625, 0.125, 0.1295], ["Si", 0.875, 0.375, 0.1295], ["Si", 0.625, 0.625, 0.1295], ["Si", 0.875, 0.875, 0.1295], ["Si", 0.9993, 0.0023, 0.0877], ["Si", 0.2541, 0.2494, 0.0833], ["Si", 0.9907, 0.5062, 0.0832], ["Si", 0.2413, 0.7553, 0.0867], ["Si", 0.4918, 0.0044, 0.0875], ["Si", 0.7467, 0.2579, 0.0854], ["Si", 0.5037, 0.4915, 0.087], ["Si", 0.7496, 0.7459, 0.0863], ["Si", 0.124, 0.3822, 0.0432], ["Si", 0.3746, 0.1128, 0.0368], ["Si", 0.1075, 0.8725, 0.0418], ["Si", 0.3759, 0.6259, 0.0514], ["Si", 0.6142, 0.3637, 0.0373], ["Si", 0.8793, 0.1339, 0.0461], ["Si", 0.6177, 0.876, 0.0493], ["Si", 0.8569, 0.625, 0.0349], ["Si", 0.0294, 0.2281, 0.0022], ["Si", 0.2184, 0.0035, 0.9965], ["Si", 0.9405, 0.799, 0.9973], ["Si", 0.258, 0.5125, 0.0055], ["Si", 0.5332, 0.1946, 0.9919], ["Si", 0.7447, 0.0042, 0.0113], ["Si", 0.5009, 0.7422, 0.0079], ["Si", 0.6919, 0.5222, 0.9924], ["O", 0.4201, 0.8447, 0.6362], ["Al", 0.3827, 0.6494, 0.5155], ["Al", 0.5188, 0.4776, 0.7376], ["O", 0.8287, 0.5291, 0.6371], ["Al", 0.3, 0.5107, 0.5803], ["O", 0.7887, 0.7884, 0.5594], ["O", 0.2072, 0.6244, 0.9718], ["O", 0.4003, 0.8801, 0.7356], ["O", 0.3506, 0.009, 0.8043], ["O", 0.0155, 0.7285, 0.521], ["O", 0.179, 0.5273, 0.756], ["O", 0.6555, 0.1998, 0.626], ["O", 0.935, 0.0748, 0.8698], ["Si", 0.9358, 0.5521, 0.673], ["Al", 0.2694, 0.7056, 0.8496], ["O", 0.1249, 0.1474, 0.6237], ["Si", 0.2535, 0.9527, 0.8977], ["O", 0.766, 0.0579, 0.5328], ["Al", 0.1201, 0.2885, 0.5914], ["O", 0.8861, 0.3834, 0.4435], ["O", 0.0046, 0.0607, 0.4839], ["O", 0.8378, 0.7768, 0.641], ["Al", 0.999, 0.9454, 0.7552], ["O", 0.6906, 0.2177, 0.8855], ["O", 0.2229, 0.7284, 0.7004], ["O", 0.9353, 0.0166, 0.5818], ["O", 0.029, 0.4859, 0.8329], ["O", 0.07, 0.3413, 0.7728], ["Al", 0.3196, 0.7156, 0.9346], ["O", 0.9822, 0.8846, 0.7013], ["Al", 0.5331, 0.1095, 0.796], ["O", 0.5262, 0.0503, 0.6787], ["O", 0.263, 0.6403, 0.6142], ["O", 0.1264, 0.1202, 0.9891], ["O", 0.5799, 0.2217, 0.5457], ["O", 0.4064, 0.7781, 0.5591], ["O", 0.5487, 0.0371, 0.4767], ["Al", 0.147, 0.8695, 0.6846], ["Al", 0.6534, 0.0499, 0.644], ["Al", 0.836, 0.1966, 0.8696], ["O", 0.6704, 0.4757, 0.9432], ["Al", 0.5523, 0.525, 0.9104], ["O", 0.9471, 0.1012, 0.7538], ["Al", 0.4116, 0.9353, 0.6839], ["O", 0.9686, 0.4152, 0.6942], ["O", 0.1835, 0.674, 0.8956], ["Al", 0.2137, 0.1462, 0.6701], ["O", 0.8713, 0.5935, 0.7189], ["O", 0.8749, 0.8848, 0.4463], ["O", 0.9778, 0.9118, 0.8075], ["O", 0.1731, 0.3792, 0.9077], ["O", 0.3391, 0.8276, 0.8852], ["Al", 0.2826, 0.6526, 0.7492], ["Al", 0.4074, 0.4221, 0.8312], ["Al", 0.8056, 0.429, 0.7203], ["O", 0.4713, 0.1801, 0.8417], ["O", 0.5421, 0.4537, 0.7976], ["O", 0.0432, 0.6349, 0.6573], ["O", 0.6665, 0.5197, 0.7198], ["O", 0.7678, 0.692, 0.477], ["O", 0.1286, 0.9241, 0.8706], ["Al", 0.7894, 0.9419, 0.5713], ["Al", 0.7869, 0.6732, 0.6021], ["O", 0.4514, 0.5402, 0.5573], ["O", 0.1632, 0.9359, 0.7484], ["O", 0.2345, 0.9386, 0.9488], ["Al", 0.8054, 0.1785, 0.7718], ["Al", 0.1284, 0.6394, 0.5006], ["O", 0.8375, 0.5694, 0.5593], ["O", 0.2404, 0.5705, 0.5336], ["O", 0.6019, 0.6433, 0.9896], ["O", 0.4506, 0.4931, 0.6335], ["Al", 0.3591, 0.3792, 0.6568], ["O", 0.1899, 0.0072, 0.5487], ["O", 0.4004, 0.5784, 0.9201], ["O", 0.6141, 0.664, 0.6036], ["O", 0.2978, 0.5478, 0.8312], ["O", 0.7342, 0.2284, 0.4749], ["O", 0.9858, 0.2802, 0.9561], ["O", 0.9244, 0.3394, 0.8839], ["Si", 0.6532, 0.5518, 0.8193], ["Al", 0.0834, 0.1853, 0.7658], ["Al", 0.0772, 0.6437, 0.9354], ["O", 0.649, 0.0959, 0.9856], ["Si", 0.299, 0.9076, 0.7716], ["O", 0.064, 0.5332, 0.4675], ["O", 0.4562, 0.3859, 0.886], ["Al", 0.536, 0.2283, 0.8915], ["O", 0.6492, 0.4219, 0.5909], ["Si", 0.5454, 0.5271, 0.5966], ["O", 0.2588, 0.7217, 0.4787], ["Si", 0.0284, 0.3806, 0.9214], ["O", 0.7644, 0.2886, 0.7357], ["O", 0.4586, 0.1634, 0.7529], ["O", 0.8693, 0.2653, 0.8164], ["O", 0.6789, 0.6634, 0.788], ["O", 0.2655, 0.3651, 0.6003], ["Al", 0.6429, 0.133, 0.5046], ["O", 0.7897, 0.0034, 0.6672], ["O", 0.2835, 0.3183, 0.8187], ["O", 0.7508, 0.815, 0.7184], ["O", 0.0551, 0.2149, 0.5446], ["O", 0.4868, 0.2192, 0.944], ["Al", 0.8726, 0.4349, 0.5876], ["O", 0.4719, 0.3618, 0.7027], ["Al", 0.7306, 0.6673, 0.7365], ["O", 0.293, 0.0895, 0.8857], ["O", 0.2325, 0.1953, 0.4759], ["O", 0.3883, 0.8832, 0.4443], ["Al", 0.3212, 0.4266, 0.923], ["O", 0.4193, 0.7919, 0.969], ["Si", 0.6661, 0.2729, 0.5819], ["O", 0.2254, 0.4536, 0.6795], ["Al", 0.533, 0.8124, 0.5956], ["O", 0.3547, 0.2164, 0.6617], ["Al", 0.3003, 0.1491, 0.8337], ["O", 0.1545, 0.222, 0.715], ["O", 0.3337, 0.4113, 0.9773], ["Al", 0.4732, 0.1987, 0.7013], ["O", 0.1528, 0.8709, 0.6236], ["O", 0.1292, 0.1131, 0.8154], ["Al", 0.1967, 0.6068, 0.6631], ["Al", 0.1661, 0.4444, 0.8062], ["O", 0.5933, 0.5911, 0.8631], ["O", 0.64, 0.9379, 0.6008], ["Al", 0.0974, 0.004, 0.593], ["O", 0.8172, 0.2819, 0.5688], ["O", 0.2732, 0.7677, 0.7944], ["Al", 0.142, 0.1111, 0.5098], ["O", 0.9934, 0.767, 0.9512], ["O", 0.9884, 0.5152, 0.935], ["Si", 0.9076, 0.4044, 0.8356], ["Si", 0.0358, 0.0058, 0.842], ["Al", 0.1212, 0.3954, 0.7211], ["O", 0.3726, 0.3815, 0.4482], ["O", 0.2583, 0.9942, 0.6791], ["Al", 0.2904, 0.7978, 0.6016], ["O", 0.7833, 0.4801, 0.8262], ["O", 0.6885, 0.0916, 0.7927], ["O", 0.0199, 0.405, 0.6018], ["O", 0.8375, 0.907, 0.9868], ["Si", 0.8351, 0.8687, 0.6806], ["Al", 0.9037, 0.1469, 0.544], ["O", 0.4249, 0.6014, 0.7377], ["O", 0.4787, 0.588, 0.4761], ["Al", 0.8631, 0.6914, 0.5211]]}, "structure_after_r2scan": {"lattice_angstrom": [[10.88, 0.0, 0.0], [0.0, 10.88, 0.0], [0.0, 0.0, 31.511]], "sites_fractional": [["Si", 0.9681, 0.9971, 0.4368], ["Si", 0.2806, 0.2657, 0.4319], ["Si", 0.9924, 0.4799, 0.4265], ["Si", 0.284, 0.782, 0.4302], ["Si", 0.4927, 0.9845, 0.4302], ["Si", 0.7789, 0.2846, 0.4305], ["Si", 0.4628, 0.4958, 0.4335], ["Si", 0.7878, 0.7647, 0.4325], ["Si", 0.1327, 0.3661, 0.3879], ["Si", 0.3873, 0.1288, 0.388], ["Si", 0.1244, 0.8892, 0.3951], ["Si", 0.3691, 0.6297, 0.3856], ["Si", 0.6231, 0.3905, 0.3937], ["Si", 0.8723, 0.1318, 0.3883], ["Si", 0.6326, 0.8673, 0.3912], ["Si", 0.8866, 0.6284, 0.3864], ["Si", 0.003, 0.2481, 0.3446], ["Si", 0.2518, 0.0051, 0.347], ["Si", 0.0094, 0.7584, 0.3461], ["Si", 0.2472, 0.4995, 0.3443], ["Si", 0.5087, 0.258, 0.3462], ["Si", 0.7493, 0.9991, 0.3462], ["Si", 0.5044, 0.7504, 0.3453], ["Si", 0.7502, 0.505, 0.3462], ["Si", 0.125, 0.125, 0.3021], ["Si", 0.375, 0.375, 0.3021], ["Si", 0.125, 0.625, 0.3021], ["Si", 0.375, 0.875, 0.3021], ["Si", 0.625, 0.125, 0.3021], ["Si", 0.875, 0.375, 0.3021], ["Si", 0.625, 0.625, 0.3021], ["Si", 0.875, 0.875, 0.3021], ["Si", 0.0, 0.0, 0.259], ["Si", 0.25, 0.25, 0.259], ["Si", 0.0, 0.5, 0.259], ["Si", 0.25, 0.75, 0.259], ["Si", 0.5, 0.0, 0.259], ["Si", 0.75, 0.25, 0.259], ["Si", 0.5, 0.5, 0.259], ["Si", 0.75, 0.75, 0.259], ["Si", 0.125, 0.375, 0.2158], ["Si", 0.375, 0.125, 0.2158], ["Si", 0.125, 0.875, 0.2158], ["Si", 0.375, 0.625, 0.2158], ["Si", 0.625, 0.375, 0.2158], ["Si", 0.875, 0.125, 0.2158], ["Si", 0.625, 0.875, 0.2158], ["Si", 0.875, 0.625, 0.2158], ["Si", 0.0, 0.25, 0.1726], ["Si", 0.25, 0.0, 0.1726], ["Si", 0.0, 0.75, 0.1726], ["Si", 0.25, 0.5, 0.1726], ["Si", 0.5, 0.25, 0.1726], ["Si", 0.75, 0.0, 0.1726], ["Si", 0.5, 0.75, 0.1726], ["Si", 0.75, 0.5, 0.1726], ["Si", 0.125, 0.125, 0.1295], ["Si", 0.375, 0.375, 0.1295], ["Si", 0.125, 0.625, 0.1295], ["Si", 0.375, 0.875, 0.1295], ["Si", 0.625, 0.125, 0.1295], ["Si", 0.875, 0.375, 0.1295], ["Si", 0.625, 0.625, 0.1295], ["Si", 0.875, 0.875, 0.1295], ["Si", 0.0018, 0.0001, 0.0874], ["Si", 0.2559, 0.2472, 0.0832], ["Si", 0.9923, 0.5046, 0.0832], ["Si", 0.2433, 0.7528, 0.0865], ["Si", 0.4942, 0.0014, 0.087], ["Si", 0.7493, 0.2551, 0.0853], ["Si", 0.5057, 0.489, 0.0868], ["Si", 0.7505, 0.7438, 0.086], ["Si", 0.124, 0.3784, 0.0429], ["Si", 0.3771, 0.1103, 0.0361], ["Si", 0.11, 0.8693, 0.0411], ["Si", 0.3776, 0.6225, 0.0508], ["Si", 0.6167, 0.3593, 0.0366], ["Si", 0.8806, 0.1297, 0.0457], ["Si", 0.6186, 0.8719, 0.0483], ["Si", 0.8595, 0.6227, 0.0344], ["Si", 0.0312, 0.2226, 0.0022], ["Si", 0.2207, 0.001, 0.9966], ["Si", 0.9447, 0.7949, 0.9967], ["Si", 0.2618, 0.5045, 0.0054], ["Si", 0.5374, 0.1894, 0.9916], ["Si", 0.748, 0.9986, 0.0106], ["Si", 0.5039, 0.7357, 0.0068], ["Si", 0.695, 0.5172, 0.9926], ["O", 0.4257, 0.8345, 0.6346], ["Al", 0.3848, 0.6434, 0.5135], ["Al", 0.5242, 0.4668, 0.736], ["O", 0.8332, 0.5178, 0.6356], ["Al", 0.3033, 0.5018, 0.5782], ["O", 0.7924, 0.779, 0.5591], ["O", 0.2115, 0.6139, 0.9702], ["O", 0.4065, 0.8692, 0.7336], ["O", 0.362, 0.9985, 0.8025], ["O", 0.0197, 0.7271, 0.5219], ["O", 0.1825, 0.5168, 0.7548], ["O", 0.6661, 0.1899, 0.6236], ["O", 0.9436, 0.0624, 0.8685], ["Si", 0.9413, 0.5404, 0.6709], ["Al", 0.2751, 0.6962, 0.849], ["O", 0.1307, 0.1352, 0.6212], ["Si", 0.2612, 0.9428, 0.8977], ["O", 0.7655, 0.0474, 0.5305], ["Al", 0.1225, 0.2782, 0.5901], ["O", 0.8857, 0.3844, 0.4432], ["O", 0.997, 0.0643, 0.485], ["O", 0.8432, 0.7623, 0.641], ["Al", 0.0059, 0.9328, 0.7541], ["O", 0.6966, 0.2017, 0.884], ["O", 0.2271, 0.7174, 0.6995], ["O", 0.9395, 0.0073, 0.5779], ["O", 0.0318, 0.4728, 0.8305], ["O", 0.0787, 0.3276, 0.7714], ["Al", 0.3241, 0.7018, 0.934], ["O", 0.9892, 0.8744, 0.6998], ["Al", 0.5325, 0.0965, 0.7938], ["O", 0.5315, 0.0421, 0.6767], ["O", 0.2699, 0.6303, 0.6134], ["O", 0.1292, 0.1174, 0.9873], ["O", 0.5834, 0.2147, 0.5441], ["O", 0.4117, 0.7692, 0.5577], ["O", 0.5476, 0.0395, 0.4739], ["Al", 0.1534, 0.8584, 0.6826], ["Al", 0.6599, 0.041, 0.6422], ["Al", 0.8439, 0.1834, 0.8699], ["O", 0.6772, 0.4674, 0.943], ["Al", 0.5589, 0.516, 0.9105], ["O", 0.9515, 0.0876, 0.7533], ["Al", 0.4176, 0.9258, 0.6821], ["O", 0.9735, 0.4043, 0.6932], ["O", 0.1872, 0.6646, 0.8942], ["Al", 0.2181, 0.1345, 0.6679], ["O", 0.8773, 0.5824, 0.7171], ["O", 0.8722, 0.8854, 0.4472], ["O", 0.9871, 0.8983, 0.8065], ["O", 0.1787, 0.3672, 0.9072], ["O", 0.3451, 0.8165, 0.8846], ["Al", 0.2866, 0.6415, 0.7483], ["Al", 0.4126, 0.4129, 0.8308], ["Al", 0.8114, 0.4179, 0.7187], ["O", 0.4777, 0.1716, 0.8399], ["O", 0.5462, 0.4445, 0.7962], ["O", 0.0498, 0.6226, 0.6559], ["O", 0.6728, 0.5089, 0.7195], ["O", 0.7709, 0.6893, 0.4766], ["O", 0.1377, 0.9136, 0.8695], ["Al", 0.7936, 0.934, 0.5687], ["Al", 0.7925, 0.6623, 0.6009], ["O", 0.4551, 0.5298, 0.5558], ["O", 0.1703, 0.9252, 0.7473], ["O", 0.2399, 0.9358, 0.9485], ["Al", 0.8082, 0.1648, 0.7707], ["Al", 0.1308, 0.6379, 0.4999], ["O", 0.8455, 0.5608, 0.558], ["O", 0.243, 0.566, 0.5326], ["O", 0.6035, 0.6374, 0.9871], ["O", 0.4573, 0.481, 0.6321], ["Al", 0.3637, 0.369, 0.6548], ["O", 0.1924, 0.9982, 0.5453], ["O", 0.405, 0.566, 0.9183], ["O", 0.6186, 0.6532, 0.6023], ["O", 0.3032, 0.539, 0.8295], ["O", 0.7459, 0.2224, 0.4756], ["O", 0.9866, 0.2744, 0.9557], ["O", 0.9315, 0.3268, 0.8826], ["Si", 0.6586, 0.5394, 0.8184], ["Al", 0.0885, 0.1719, 0.7639], ["Al", 0.0808, 0.6366, 0.9347], ["O", 0.6531, 0.0907, 0.9843], ["Si", 0.3067, 0.8971, 0.77], ["O", 0.0605, 0.5341, 0.4677], ["O", 0.4621, 0.3749, 0.8847], ["Al", 0.5423, 0.2178, 0.8906], ["O", 0.6557, 0.4127, 0.5892], ["Si", 0.5501, 0.5164, 0.5949], ["O", 0.2615, 0.719, 0.4782], ["Si", 0.0334, 0.3719, 0.9208], ["O", 0.7723, 0.2775, 0.7348], ["O", 0.4578, 0.1545, 0.751], ["O", 0.8735, 0.2503, 0.8156], ["O", 0.6873, 0.6512, 0.7874], ["O", 0.2683, 0.3567, 0.5989], ["Al", 0.6457, 0.1278, 0.5025], ["O", 0.7944, 0.9909, 0.6661], ["O", 0.2894, 0.3089, 0.8177], ["O", 0.7608, 0.8042, 0.7184], ["O", 0.0601, 0.2087, 0.5431], ["O", 0.4914, 0.2135, 0.943], ["Al", 0.8776, 0.4238, 0.5851], ["O", 0.4801, 0.3516, 0.7005], ["Al", 0.7387, 0.6561, 0.736], ["O", 0.3014, 0.0781, 0.8839], ["O", 0.2326, 0.1904, 0.4732], ["O", 0.3866, 0.8842, 0.4438], ["Al", 0.3277, 0.413, 0.9232], ["O", 0.4223, 0.7826, 0.9672], ["Si", 0.674, 0.2636, 0.5794], ["O", 0.2317, 0.4426, 0.6788], ["Al", 0.5388, 0.8025, 0.5939], ["O", 0.3582, 0.2069, 0.6603], ["Al", 0.3072, 0.1398, 0.8326], ["O", 0.1554, 0.2087, 0.7125], ["O", 0.3389, 0.404, 0.9774], ["Al", 0.4776, 0.1893, 0.6996], ["O", 0.1584, 0.8616, 0.6213], ["O", 0.1367, 0.1005, 0.8137], ["Al", 0.2032, 0.5956, 0.6621], ["Al", 0.171, 0.4331, 0.805], ["O", 0.5998, 0.5778, 0.8623], ["O", 0.6451, 0.928, 0.5996], ["Al", 0.1001, 0.9937, 0.5896], ["O", 0.8227, 0.2732, 0.565], ["O", 0.2801, 0.7578, 0.7932], ["Al", 0.1464, 0.107, 0.5079], ["O", 0.9997, 0.7612, 0.9507], ["O", 0.9925, 0.5076, 0.9321], ["Si", 0.9119, 0.3899, 0.8344], ["Si", 0.0444, 0.9932, 0.8408], ["Al", 0.1259, 0.3836, 0.7198], ["O", 0.3713, 0.3799, 0.4472], ["O", 0.2639, 0.9832, 0.6777], ["Al", 0.2957, 0.7874, 0.5999], ["O", 0.7868, 0.4641, 0.8247], ["O", 0.688, 0.0773, 0.7888], ["O", 0.0221, 0.393, 0.6023], ["O", 0.8406, 0.9019, 0.9855], ["Si", 0.8416, 0.8571, 0.6796], ["Al", 0.9093, 0.1344, 0.5354], ["O", 0.4273, 0.5882, 0.7357], ["O", 0.4821, 0.5836, 0.475], ["Al", 0.8683, 0.6847, 0.52]]}, "definitions": "The barrier for holes is the channel's valence edge less the insulator's, and that for electrons is the insulator's conduction edge less the channel's. By our own rule, the glass's valence edge passes over one filled level for every 20 anions, which in oxides usually puts it 0.2 to 0.7 eV under the highest, and with nitrogen can put it further. Its conduction edge passes over up to as many empty levels that are spread over fewer than ten atoms.", "run_times": ["r²SCAN and HSE06 on the channel's crystal in our DFT code (8 atoms): 26 s on 16 vCPUs (Intel Xeon).", "melt, quench and vibrations of the glass with PET-MAD, 6 runs (117 atoms): 1,820 to 1,961 s each on 4 vCPUs (AMD EPYC).", "r²SCAN relaxation of the glass in our DFT code, 6 runs (117 atoms): 81 to 266 s each on 16 vCPUs (AMD EPYC).", "levels of the glass in our DFT code, once with HSE06 and twice with dielectric-dependent PBE0, 6 runs (117 atoms): 115 to 319 s each on 16 vCPUs (AMD EPYC).", "melt and quench of the insulator on the channel with PET-MAD, 10 runs (234 atoms): 831 to 1,575 s each on 16 vCPUs (AMD EPYC, Intel Xeon).", "r²SCAN relaxation of the stack in our DFT code, 10 runs (234 atoms): 92 to 159 s each on 16 vCPUs (AMD EPYC, Intel Xeon)."]}